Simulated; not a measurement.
{"formula": "PtBi2", "space_group": "P31m", "property": "optical response and colour of a metal", "method": {"name": "r²SCAN+rVV10", "program": "dft", "known_error": "In our tests on 21 metals, its reflectance near 633 nm missed the measured one by 4 percentage points in the median, but by 19 to 28 in copper, TiN and AuAl₂, and in an earlier test by 38 in VN."}, "notes": ["The spectrum is that of independent particles, without local fields or spin–orbit coupling. The free electrons' damping isn't calculated, but taken as 0.1 eV. The transitions between bands are smeared by 0.1 eV, and their lifetimes, which would smooth peaks and dips, are left out.", "A reflectance is a flat surface's at normal incidence, and the colour is that of its mirror reflection in daylight. They and ε are means over polarisations. The film is free-standing and has that mean ε, and the sunlight is AM1.5G. The sphere is far smaller than the wavelength, and a value for a range is a mean over photon energy.", "Local fields would change ε most for light polarised perpendicular to its layers.", "The lowest plasmon is taken as the first energy at which ε₁ rises through zero with an ε₂ under 2, or under 5 if that zero is sharp. The strongest peak of energy loss can lie far higher. Over 8 eV ε₁ often grazes zero, so the plasmon can be many eV wide, and another zero could have counted. Its energy hasn't been tested against measurement.", "The remaining notes are on the crystal's structure and ground state.", "A real form can lie above another if it is made at high pressure or temperature. DFT can also misrank two forms, as r²SCAN puts rutile above anatase, and hcp Co above bcc."], "structure": {"cell": {"a": 6.596, "c": 6.213}, "sites": [["Pt", "3c", 0.2652, 0, 0], ["Bi", "1a", 0, 0, 0.3385], ["Bi", "2b", "1/3", "2/3", 0.2174], ["Bi", "3c", 0.6123, 0, 0.729]], "relaxed_in": "r²SCAN+rVV10", "starting_structure": "a calculated one from the Materials Project"}, "values": {"unscreened_plasma_energy_of_free_electrons_eV": 3.4, "least_unscreened_plasma_energy_over_polarisations_eV": 3.05, "polarisation_of_plasmon_and_onset": "along c", "lowest_plasmon_eV": 13.85, "interband_onset_eV": null, "reflectance_percent": {"450 nm": 62, "550 nm": 63, "633 nm": 63, "650 nm": 62}, "permittivity_at_633_nm": {"ε1": -2.8, "ε2": 33}, "interband_ε2": {"0.5 eV": 83, "0.75 eV": 43, "1 eV": 47, "1.25 eV": 45, "1.5 eV": 34, "2 eV": 32, "3 eV": 16, "5 eV": 6.5}, "plasmonic_quality_−ε1/ε2_at_633_nm": 0.09, "colour_CIELAB": {"L*": 83, "a*": -1, "b*": 1, "C*": 1}, "sunlight_absorbed_by_an_opaque_piece_percent": 36, "daylight_through_a_10_nm_film_percent": 14, "width_of_hyperbolic_range_eV": 0.0, "absorption_of_a_small_sphere_in_water_um2_per_um3": {"400 to 700 nm": 11, "700 to 1350 nm": 3.6}, "mean_interband_ε2_from_800_to_2500_nm": 46}, "ground_state": {"method": "r²SCAN+rVV10", "program": "dft", "energy_above_hull_meV_per_atom": 51, "magnetic_order": "none"}, "notes_on_the_results": {"notes": ["The free electrons' plasma energy is 3.40 eV (3.1 across c and 4.0 along c). The plasmon is given for light polarised along c, where the crystal conducts best. That polarisation's ε₁ first rises through zero at 0.70 eV, but with an ε₂ of 36 that is too damped to count as a plasmon. The lowest zero that is sharp, or has little loss, is the plasmon at 13.85 eV.", "For light polarised along c, the ε₂ of the transitions between bands is already over 1 at 0.3 eV, the lowest energy that is looked at, so no onset is given. A clear window, in which it stays under 1 just above the plasmon, is looked for only where the plasmon lies under 5 eV.", "The absorption of a small sphere of it in water has no strong, clear peak between 0.5 and 5 eV, but rises to 82 μm² per μm³ by 5 eV. The sphere's plasmon needs ε₁ near −3.5 and a small ε₂.", "From 1.19 eV to 1.87 eV, ε₁ is negative for one polarisation and positive for another, and that is the widest of several such stretches. But to count as hyperbolic it has to be larger in size than ε₂ in both, and no such range is 0.05 eV wide. Within that stretch it comes nearest at 1.26 eV, where ε is −3.5 + 46i across c and 3.4 + 42i along c.", "The remaining notes are on the crystal's structure and ground state.", "The crystal lies 51 meV per atom above another structure of this formula, one from the Materials Project in space group Pbca."]}, "run_times": {"this_property": ["r²SCAN+rVV10 single point with independent-particle optics (9 atoms, 7×7×7 k-mesh, 80 empty bands): 47 min on 16 vCPUs (AMD EPYC)."]}}